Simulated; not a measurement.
{"formula": "Sr4FeSbO8", "space_group": "Cmmm", "property": "electronic permittivity and Born charges", "method": {"name": "HSE06 perturbation theory, with the ions held, on the structure from r²SCAN+U (U = 2.5 eV on Fe), in its magnetic order and averaged over that order's domains", "program": "dft", "known_error": "In our tests of HSE06 on 15 magnetic insulators, beside four in which it gave no value or didn't finish, the electronic permittivity was typically 6% from the measured one, and no crystal's mean error was much over 10%, except in two compounds of Eu, whose values were 20 and 51% too high."}, "notes": ["The indices and the reflectance, at normal incidence, hold well below the gap and above the vibrations, and the polarisability is by Clausius and Mossotti's relation. A single permittivity is a mean over directions, and the single index and the reflectance follow from the mean electronic permittivity. The principal indices are listed lowest first, and the birefringence is their spread.", "Tensors have x along a and y in the plane of a and b, and a Born tensor is that of the atom at its site's listed position, with a row for each direction of the field. An element's sites are numbered in the structure's order.", "The structure's stability wasn't tested in HSE06.", "The values leave out spin–orbit coupling.", "The remaining notes are on the crystal's structure and ground state.", "In our tests on oxides, the gap in r²SCAN with a U missed measured ones by 0.5 eV on average, and was about as often too wide as too narrow.", "r²SCAN+U can choose the wrong magnetic order, or give one to a crystal that really has none."], "structure": {"cell": {"a": 5.604, "b": 12.591, "c": 5.602}, "sites": [["Sr", "4i", 0, 0.3529, 0], ["Sr", "4j", 0, 0.1445, 0.5], ["Fe", "2a", 0, 0, 0], ["Sb", "2c", 0.5, 0, 0.5], ["O", "4i", 0, 0.161, 0], ["O", "4j", 0, 0.3404, 0.5], ["O", "8o", 0.2523, 0, 0.2543]], "relaxed_in": "r²SCAN+U (U = 2.5 eV on Fe)", "starting_structure": "a guess, made by putting other elements into another crystal's structure, and relaxing or resizing it with learned potentials"}, "values": {"electronic_permittivity": 3.78, "refractive_index": 1.94, "principal_refractive_indices": [1.934, 1.934, 1.965], "birefringence": 0.031, "reflectance_below_the_gap": 0.103, "electronic_polarisability_Å3_per_formula_unit": 22.7, "electronic_permittivity_tensor": [[3.74, 0, 0], [0, 3.86, 0], [0, 0, 3.74]], "born_charges_e": [{"site": "Sr1", "mean": 2.48, "tensor": [[2.4, 0, 0], [0, 2.75, 0], [0, 0, 2.29]]}, {"site": "Sr2", "mean": 2.47, "tensor": [[2.36, 0, 0], [0, 2.61, 0], [0, 0, 2.46]]}, {"site": "Fe", "mean": 3.98, "tensor": [[3.98, 0, 0], [0, 3.9, 0], [0, 0, 4.06]]}, {"site": "Sb", "mean": 4.83, "tensor": [[5.15, 0, 0], [0, 4.3, 0], [0, 0, 5.05]]}, {"site": "O1", "mean": -2.45, "tensor": [[-2.0, 0, 0], [0, -3.34, 0], [0, 0, -1.99]]}, {"site": "O2", "mean": -2.25, "tensor": [[-1.95, 0, 0], [0, -2.85, 0], [0, 0, -1.95]]}, {"site": "O3", "mean": -2.33, "tensor": [[-2.69, 0, -0.78], [0, -1.63, 0], [-0.79, 0, -2.68]]}]}, "ground_state": {"method": "r²SCAN+U", "program": "dft", "energy_above_hull_meV_per_atom": 0, "magnetic_order": "antiferromagnetic"}, "run_times": {"this_property": ["HSE06 single point (28 atoms, 12 k-points, spin-polarised): 37 s on 16 vCPUs (AMD EPYC).", "HSE06 DFPT permittivity and Born charges with their ground state (28 atoms, 12 k-points, further k-points of its own for the field's response, spin-polarised): 4.4 min on 32 vCPUs (AMD EPYC).", "Together these used 2.5 vCPU-hours."]}}